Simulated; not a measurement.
{"formula": "MnPd2Au5", "space_group": "Pbam", "property": "magnetic ground state among collinear orders", "method": {"name": "r²SCAN", "program": "dft", "known_error": "On metals of V to Ni other than oxides and halides in our tests, it told rightly whether a magnet has a net moment or is an antiferromagnet in 82 of 96, made strong magnets' net moments 14% too large on average, and gave moments to 13 of 22 that have no magnetic order. Its competing phases and elements may have used any of our builds. Put on one zero, their energies agreed within 0.13 meV per atom in nine of ten, but about one magnetic run in fifty ended in another state."}, "notes": ["The moments are spins alone, and a site's is that within a sphere whose radius is about 0.4 of its atom's shortest bond.", "A label such as Au1 counts that element's sites, in the structure's order.", "The values with spin–orbit coupling rest on a further run, with no atom moved and the spins started along c. All the others leave it out.", "Plain r²SCAN's moments in the antiferromagnetic metals that we tested were about right where the measured ones are large, but 1 to 2 μB too high where those are about 2 μB or less. Plain r²SCAN also gives moments, small or large, to many metals that have no magnetic order."], "caution": "Some of these results are doubtful; see the notes after them.", "structure": {"cell": {"a": 5.734, "b": 11.454, "c": 4.033}, "sites": [["Mn", "2a", 0, 0, 0], ["Pd", "4h", 0.2488, 0.1221, 0.5], ["Au", "2c", 0, 0.5, 0], ["Au", "4g", 0.0034, 0.2451, 0], ["Au", "4h", 0.2463, 0.8772, 0.5]], "relaxed_in": "r²SCAN", "starting_structure": "a calculated one from the Open Quantum Materials Database"}, "values": {"magnetic_order": "antiferromagnetic", "kind_of_order_is_decided_in_this_method": true, "net_moment_μB_per_formula_unit": 0.0, "site_moments_μB": {"Mn": [4.32, -4.32], "Pd": [0.07, -0.07], "Au1": [0.04, -0.04], "Au2": [0.03, -0.03], "Au3": [0.03, -0.03]}, "with_spin_orbit": {"sizes_of_spin_moments_μB": {"Mn": 4.32}}, "without_it_on_the_same_k_points": {"sizes_of_spin_moments_μB": {"Mn": 4.33}}, "list_of_orders": [{"order": "the ground state's order (spins opposed in none of the Mn–Mn pairs at 4.03 Å, none at 5.73 Å and all at 6.40 Å)", "energy_meV_per_magnetic_atom": -26}, {"order": "spins opposed in none of the Mn–Mn pairs at 4.03 Å, all at 5.73 Å and half at 6.40 Å", "energy_meV_per_magnetic_atom": -22}, {"order": "spins opposed in none of the Mn–Mn pairs at 4.03 Å, none at 5.73 Å and half at 6.40 Å", "energy_meV_per_magnetic_atom": -14.6}, {"order": "spins opposed in all of the Mn–Mn pairs at 4.03 Å, all at 5.73 Å and half at 6.40 Å", "energy_meV_per_magnetic_atom": -13.1}, {"order": "parallel spins", "energy_meV_per_magnetic_atom": 0}]}, "ground_state": {"method": "r²SCAN", "program": "dft", "energy_above_hull_meV_per_atom": 0}, "notes_on_the_results": {"notes": ["By their coarse meshes of k-points, the list's energies can be several meV off.", "Spins are parallel out to 5.73 Å, and opposed in all of the Mn–Mn pairs at 6.40 Å and in none at 7.01 Å. The spins form alternating (010) layers, 5.7 Å apart.", "This is the lowest state found from eight collinear starts. The list's distances and energies, per Mn, are from rougher runs with fewer k-points, on the structure relaxed from parallel spins. With the full k-points, and relaxed only where that promised a gain, this state lies 24 meV per Mn below parallel spins. Relaxing this order promised next to no gain, so its structure is the one to which the parallel start relaxed. The list leaves out further states, from +6.0 up."]}}